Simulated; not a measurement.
{"formula": "Co4GaGe3", "space_group": "R3", "property": "surface energy and work function", "of": {"face": "(1 1 -2 0)", "terminations": ["Ge, with CoGa at 0.60 Å beneath it as cut", "Ge, with CoGe at 0.56 Å beneath it as cut"]}, "method": {"name": "r²SCAN on a slab", "program": "dft", "known_error": "In our r²SCAN tests on four faces of Fe and Ni, work functions were 0.25 to 1.0 eV too low, and Fe's mean surface energy matched measurement; other magnets' are untested."}, "notes": ["The slab was started in the crystal's magnetic order, and no other was tried at the face.", "The surface stress is rough: in our test on one face of a metal, it went from 0.8 to 1.9 N/m with the mesh and the thickness.", "The moments are sizes, for each element's outermost atoms, however deep those lie. Each is within a sphere whose radius is about 0.4 of its atom's shortest bond, so a change in that bond at the face changes the value by that alone.", "The cut breaks 26.5 Co–Ge (2.35 to 2.61 Å), 13.2 Co–Co (2.79 to 2.86 Å), 13.2 Ga–Ge (2.84 Å) and 6.6 Co–Ga (2.42 to 2.58 Å) bonds per nm², for the two new faces together.", "The slab's two sides differ, so its energy and stress are their means, and any pair of numbers is in the order of the terminations.", "The slab is bare and stoichiometric. A learned potential (PET-OMat) chose its cut and starting positions, from which r²SCAN relaxed it, with its middle held. A reconstruction may have been missed, and no other thickness was tried.", "The remaining notes are on the crystal's structure and ground state.", "r²SCAN puts the magnetic metals Cr, Fe and Co too low in energy beside many of their compounds, so one that has been made can seem unstable, most of all where that element is among its competing phases.", "r²SCAN can give a metal moments that are too large, or that the real one lacks, and can choose the wrong order."], "structure": {"cell": {"a": 6.487, "c": 8.068}, "sites": [["Co", "3a", 0, 0, 0], ["Co", "9b", 0.0124, 0.2566, 0.4792], ["Ga", "3a", 0, 0, 0.7016], ["Ge", "9b", 0.1021, 0.713, 0.913]], "relaxed_in": "r²SCAN", "starting_structure": "a calculated one from the Materials Project", "slab": {"atoms": 32, "thickness_A": 13.0, "surface_cell": {"a": 4.61, "b": 6.55, "gamma": 89.2}}}, "values": {"mean_surface_energy_J_per_m2": 1.4, "work_function_eV": [4.86, 4.82], "mean_tensile_surface_stress_averaged_over_directions_N_per_m": 3.6, "outer_atoms_move_out_from_slab_middle_A": [{"Ge": 0.03}, {"Ge": 0.08}], "moment_within_spheres_of_topmost_atoms_μB": [{"Co": 1.23}, {"Co": 1.39}], "their_moment_within_spheres_in_the_crystal_μB": [{"Co": 0.83}, {"Co": 0.89}]}, "ground_state": {"method": "r²SCAN", "program": "dft", "energy_above_hull_meV_per_atom": 39, "magnetic_order": "ferromagnetic"}, "run_times": {"this_property": ["The learned potential PET-OMat, first guess at the structure, which DFT may not use (8 atoms): 10 s on 4 vCPUs (Intel Xeon).", "The learned potential PET-OMat, screening and relaxations of candidate slabs, 3 runs (at most 96 atoms): from 60 s (1 face) to 4.7 min (13 faces) on 16 vCPUs (AMD EPYC), summing to 7.0 min.", "r²SCAN relaxation in a fixed cell, 4 runs (spin-polarised, cell with vacuum): from 2.6 min (32 atoms, 48 k-points, 6 steps) to 6.4 min (24 atoms, 64 k-points, 9 steps) on 16 vCPUs (AMD EPYC), summing to 16 min.", "r²SCAN single point, 7 runs (spin-polarised): from 2.1 min (8 atoms, 2,160 k-points) to 4.5 min (32 atoms, 108 k-points, cell with vacuum) on 16 vCPUs (AMD EPYC), summing to 22 min.", "Together these used 12 vCPU-hours.", "These runs were for 4 cuts of its faces together."]}}